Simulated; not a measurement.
{"series": "Capture at the levels of Hg_Zr in monoclinic ZrO₂", "what_changes": "the charge", "about": "These values are gathered from the members' own records, and the series may have further members that aren't given here. A pair of members is compared in the methods that have both. The methods disagree on it if two put it in opposite orders, each by more than any stated margin, and it's otherwise too close to tell if one is within that margin. Signs are counted likewise. A percentage is null where the mean size is within the margin. Agreement between methods doesn't show that they're right.", "quantities": [{"quantity": "the level above the valence band, in eV", "methods_and_checks": ["DFT, in supercells of 120 to 224 sites, with the screened hybrid HSE06, r²SCAN with 1/ε∞ of exact exchange (DD-r²SCAN), the middle-range hybrid HISS and plain r²SCAN. Each has its own band edges and its own curves, along the line between the two charges' minima. A small v is a vacancy. HSE06's levels passed their lab check, missing 55 measured ones, mostly in Si, Ge and GaN, by 0.13 eV on average (10% of the gap), while HISS's and r²SCAN's failed it. HSE06's differences within a host missed by 0.14 eV, nearly their own mean size, its only three in oxides were about 0.4 eV too shallow, and no gate oxide or silicon nitride was checked."], "members": [{"member": "(+2/+1)", "note": "Its own record has further notes. Its +1 is a form that was reached from a neighbouring charge, 0.21 eV (4% of the gap) under the search's, and other members may have such a form uncounted.", "HSE06": 0.63, "DD-r²SCAN": 0.9, "HISS": 0.98, "r²SCAN": 0.11}, {"member": "(-1/-2)", "note": "-1 is never the stable charge.", "HSE06": 1.35, "DD-r²SCAN": 1.69, "HISS": 1.78, "r²SCAN": 0.86}, {"member": "(-3/-4)", "note": "-3 is never the stable charge. Its own record has further notes. In Hg_Zr(-4), Hg has left its site.", "HSE06": 3.77, "DD-r²SCAN": 4.13, "HISS": 4.47, "r²SCAN": 2.91}], "agreement": {"margin": 0.03, "all methods": {"on_each_member's_sign": {"disagree": 0}, "on_each_pair's_order": {"disagree": 0}}, "DD-r²SCAN against HSE06": {"on_each_member's_sign": {"disagree": 0}, "on_each_pair's_order": {"disagree": 0}, "mean_difference": 0.323, "mean_absolute_difference_as_percent_of_the_mean_size": 16.9, "mean_absolute_difference_in_changes_between_members_as_percent_of_their_mean_size": 2.9}, "HISS against HSE06": {"on_each_member's_sign": {"disagree": 0}, "on_each_pair's_order": {"disagree": 0}, "mean_difference": 0.493, "mean_absolute_difference_as_percent_of_the_mean_size": 25.7, "mean_absolute_difference_in_changes_between_members_as_percent_of_their_mean_size": 11.1}, "r²SCAN against HSE06": {"on_each_member's_sign": {"disagree": 0}, "on_each_pair's_order": {"disagree": 0}, "mean_difference": -0.623, "mean_absolute_difference_as_percent_of_the_mean_size": 32.5, "mean_absolute_difference_in_changes_between_members_as_percent_of_their_mean_size": 11.8}}}, {"quantity": "the mean of the two charges' relaxation energies, in eV", "methods_and_checks": ["DFT, in supercells of 120 to 224 sites, with the screened hybrid HSE06, r²SCAN with 1/ε∞ of exact exchange (DD-r²SCAN), the middle-range hybrid HISS and plain r²SCAN. Each has its own band edges and its own curves, along the line between the two charges' minima. A small v is a vacancy. These missed their lab check: 20 in HSE06, mostly in GaN, were too large by 0.17 eV on average (53% of their mean), as an offset and not a factor, though changes within a host were good to 28%."], "members": [{"member": "(+2/+1)", "note": "Its own record has further notes. Its +1 is a form that was reached from a neighbouring charge, 0.21 eV (4% of the gap) under the search's, and other members may have such a form uncounted.", "HSE06": 1.04, "HISS": 1.23, "r²SCAN": 0.78}, {"member": "(-1/-2)", "note": "-1 is never the stable charge.", "HSE06": 0.9, "DD-r²SCAN": 0.91, "HISS": 1.09, "r²SCAN": 0.73}, {"member": "(-3/-4)", "note": "-3 is never the stable charge. Its own record has further notes. In Hg_Zr(-4), Hg has left its site.", "HSE06": 1.44, "DD-r²SCAN": 1.46, "HISS": 1.56, "r²SCAN": 1.28}]}, {"quantity": "the classical barrier to capturing an electron, in eV, where the level is in the gap and the curves give one under 2.5", "methods_and_checks": ["DFT, in supercells of 120 to 224 sites, with the screened hybrid HSE06, r²SCAN with 1/ε∞ of exact exchange (DD-r²SCAN), the middle-range hybrid HISS and plain r²SCAN. Each has its own band edges and its own curves, along the line between the two charges' minima. A small v is a vacancy. These missed their lab check: half of 16 in HSE06 were 0.12 to 2.3 eV where the measured activation energy is under 0.09, so a high one doesn't show that the real capture is slow."], "members": [{"member": "(+2/+1)", "note": "Its own record has further notes. Its +1 is a form that was reached from a neighbouring charge, 0.21 eV (4% of the gap) under the search's, and other members may have such a form uncounted. HSE06's is over 2.5. r²SCAN's rests on an extended curve."}, {"member": "(-1/-2)", "note": "-1 is never the stable charge."}, {"member": "(-3/-4)", "note": "-3 is never the stable charge. Its own record has further notes. In Hg_Zr(-4), Hg has left its site.", "HSE06": 0.0, "DD-r²SCAN": 0.02, "HISS": 0.0, "r²SCAN": 0.0}]}, {"quantity": "the classical barrier to capturing a hole, in eV, where the level is in the gap and the curves give one under 2.5", "methods_and_checks": ["DFT, in supercells of 120 to 224 sites, with the screened hybrid HSE06, r²SCAN with 1/ε∞ of exact exchange (DD-r²SCAN), the middle-range hybrid HISS and plain r²SCAN. Each has its own band edges and its own curves, along the line between the two charges' minima. A small v is a vacancy. These missed their lab check: half of 16 in HSE06 were 0.12 to 2.3 eV where the measured activation energy is under 0.09, so a high one doesn't show that the real capture is slow."], "members": [{"member": "(+2/+1)", "note": "Its own record has further notes. Its +1 is a form that was reached from a neighbouring charge, 0.21 eV (4% of the gap) under the search's, and other members may have such a form uncounted.", "HSE06": 0.03, "DD-r²SCAN": 0.0, "HISS": 0.01}, {"member": "(-1/-2)", "note": "-1 is never the stable charge. HSE06's, DD-r²SCAN's, HISS's and r²SCAN's rest on an extended curve.", "r²SCAN": 0.03}, {"member": "(-3/-4)", "note": "-3 is never the stable charge. Its own record has further notes. In Hg_Zr(-4), Hg has left its site."}]}]}